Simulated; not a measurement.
{"formula": "MnFe3Sb2(PO4)6", "space_group": "P1", "property": "effective masses", "method": {"name": "r²SCAN+U without spin–orbit coupling or phonons, as the bare bands' conductivity masses, averaged over each edge's carriers at 300 K", "program": "The DFT code and BoltzTraP2 26.3.1"}, "notes": ["A carrier's mass is the harmonic mean over directions.", "The distance to the next band is the least at one k-point, among the states within 0.1 eV of the edge.", "A density-of-states mass is that of one band with both spins which would hold as many carriers.", "The moments are held in their order, which a real crystal may have lost at 300 K. Another order, even of nearly the same energy, can halve or double a heavy mass.", "Values are capped at 50 mₑ. A heavier mass is only rough, and the interpolation's noise can make it far too light.", "These masses can depend strongly on the U, and with the same U two codes differed by a quarter in one of our tests. Real carriers in such a crystal may hop as small polarons, which are left out.", "Coordinates of k are in the reciprocal axes of the conventional cell.", "The remaining notes are on the crystal's structure and ground state.", "In our tests on oxides, the gap in r²SCAN with a U missed measured ones by 0.5 eV on average, and was about as often too wide as too narrow.", "r²SCAN+U can choose the wrong magnetic order, or give one to a crystal that really has none.", "With a U, an order of the d orbitals can distort a crystal far more than it really does."], "caution": "Some of these results are doubtful; see the notes after them.", "structure": {"cell": {"a": 8.44, "b": 8.542, "c": 8.697, "alpha": 115.45, "beta": 90.6, "gamma": 119.53}, "sites": [["Mn", "1a", 0, 0, 0], ["Fe", "1a", 0.1501, 0.2968, 0.5564], ["Fe", "1a", 0.4786, 0.9349, 0.479], ["Fe", "1a", 0.6917, 0.3597, 0.0641], ["Sb", "1a", 0.2927, 0.5882, 0.9802], ["Sb", "1a", 0.8085, 0.6156, 0.4831], ["P", "1a", 0.0842, 0.4592, 0.2875], ["P", "1a", 0.3033, 0.1636, 0.8041], ["P", "1a", 0.3828, 0.1734, 0.3101], ["P", "1a", 0.5959, 0.8796, 0.8093], ["P", "1a", 0.7859, 0.8506, 0.2721], ["P", "1a", 0.8615, 0.4059, 0.7401], ["O", "1a", 0.0705, 0.3101, 0.1025], ["O", "1a", 0.0764, 0.4716, 0.759], ["O", "1a", 0.1112, 0.4058, 0.4263], ["O", "1a", 0.1311, 0.9944, 0.8208], ["O", "1a", 0.2133, 0.0606, 0.1525], ["O", "1a", 0.2288, 0.6815, 0.3379], ["O", "1a", 0.2415, 0.3055, 0.7831], ["O", "1a", 0.3588, 0.2949, 0.4878], ["O", "1a", 0.3608, 0.0681, 0.6457], ["O", "1a", 0.4313, 0.0254, 0.3113], ["O", "1a", 0.4562, 0.6964, 0.8416], ["O", "1a", 0.4616, 0.3233, 0.9779], ["O", "1a", 0.5123, 0.8153, 0.6214], ["O", "1a", 0.5616, 0.3522, 0.2956], ["O", "1a", 0.5906, 0.8083, 0.2885], ["O", "1a", 0.6155, 0.0776, 0.9509], ["O", "1a", 0.7354, 0.1777, 0.6114], ["O", "1a", 0.7867, 0.8971, 0.82], ["O", "1a", 0.7884, 0.6583, 0.2397], ["O", "1a", 0.8268, 0.8974, 0.1216], ["O", "1a", 0.8358, 0.5321, 0.671], ["O", "1a", 0.8459, 0.469, 0.9289], ["O", "1a", 0.8859, 0.4386, 0.2844], ["O", "1a", 0.9434, 0.0236, 0.4481]], "relaxed_in": "r²SCAN+U (U = 1.7 eV on Mn and 2.5 eV on Fe)", "starting_structure": "a calculated one from the Materials Project"}, "values": {"electron_mass_mₑ": 5.2, "electron_masses_by_direction_mₑ": {"at 3° from [101]": 3.1, "along [10−1]": 4.0, "normal to the ac plane": "over 50"}, "electron_density_of_states_mass_mₑ": 3.4, "effective_density_of_conduction_states_at_300_K_per_cm3": 1.6e+20, "conduction_bottom_at": "Γ", "distance_to_the_next_conduction_band_of_its_spin_eV": 0.52, "distance_to_the_conduction_bottom_of_the_other_spin_eV": 0.53, "hole_mass_mₑ": 7.8, "hole_masses_by_direction_mₑ": {"at 6° from [011]": 3.3, "at 9° from [01−1]": 17, "at 6° from the normal to the bc plane": "over 50"}, "hole_density_of_states_mass_mₑ": 5.5, "effective_density_of_valence_states_at_300_K_per_cm3": 3.3e+20, "valence_top_at": "near k = (0.28, −0.54, 0.06)", "distance_to_the_next_valence_band_of_its_spin_eV": 0.16, "distance_to_the_valence_top_of_the_other_spin_eV": 0.23}, "ground_state": {"method": "r²SCAN+U", "program": "dft", "energy_above_hull_meV_per_atom": 57, "magnetic_order": "ferrimagnetic", "kind_of_order_is_decided_in_this_method": false}, "notes_on_the_results": {"notes": ["Electrons, whose edge lies at Γ: 3.12 mₑ at 3° from [101], 3.98 along [10−1] and 110 normal to the ac plane, with a harmonic mean of 5.17. Their density-of-states mass, that of one band with both spins which would hold as many carriers as all their valleys do, is 3.39 mₑ. At the edge's own wavevector, the next band of its spin lies 0.63 eV higher. Among the states within 0.1 eV of the edge, that vertical distance falls to about 0.52 eV. The other spin's edge lies about 0.53 eV higher.", "Holes, whose edge lies at a point near k = (0.28, −0.54, 0.06): 3.28 mₑ at 6° from [011], 17.1 at 9° from [01−1] and 52 at 6° from the normal to the bc plane, with a harmonic mean of 7.84. Their density-of-states mass, that of one band with both spins which would hold as many carriers as all their valleys do, is 5.52 mₑ. At the edge's own wavevector, the next band of its spin lies 0.30 eV lower. Among the states within 0.1 eV of the edge, that vertical distance falls to about 0.16 eV. The other spin's edge lies about 0.23 eV lower.", "The gap of these bands, 2.00 eV, is well under HSE06's, 3.42, but HSE06 can overstate the gaps of such compounds, so either may be the nearer.", "The remaining notes are on the crystal's structure and ground state.", "The crystal's relaxation began in space group R3 with 36 atoms in the primitive cell, and didn't keep that symmetry.", "The magnetic order is undecided, since the lowest states are too close to rank with confidence."], "on_the_method": {"known_error": "We have no test on magnets or on bands as narrow as its electrons' and holes', whose masses depend strongly on the functional and the U, and whose real carriers often hop as small polarons."}}, "run_times": {"this_property": ["r²SCAN+U single point with band energies, 5 runs (36 atoms, 90 k-points, spin-polarised): from 99 s (bands at 1 k-point) to 7.3 min (bands at 320 k-points) on 16 vCPUs (AMD EPYC), summing to 23 min.", "BoltzTraP2, band interpolation and Boltzmann transport (36 atoms, 10 bands, 321 irreducible k-points): 4 s on 4 vCPUs (Intel Xeon).", "Together these used 6.2 vCPU-hours."]}}